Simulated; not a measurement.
{"material": "amorphous SiO₂/largely crystalline HfO₂ with an oxide layer of 75% Ag and 25% Sr", "family": "dipole layers between amorphous silica and largely crystalline hafnia", "design": {"dopant": "Ag", "codopant": "Sr", "share": 25}, "added_cations_1e14_per_cm2": {"Ag": 5.44, "Sr": 1.81}, "method": "Learned potentials made this structure. NEP89 quenched the two films, and PET-MAD relaxed them, and then, with every mass set to 25 u, melted the middle of the stack at 5000 K, held it at 3200 K for 4.5 ps, cooled it to 1400 K in 9 ps and then to 100 K, and relaxed it. r²SCAN at 500 eV (PAW, Γ point, dipole correction) then relaxed it for up to 12 steps, towards 0.12 eV/Å. Atoms tagged 0 stayed where the potentials put them, and those tagged 2 moved as one body. The undoped stacks' and crystalline oxides' values were calculated beforehand in the DFT code, with the same PAW files. A threshold shift is the vacuum step of a blank, which is the same stack with a layer of HfO₂, less this stack's.", "check_against_measurements": "This method missed its check: for six elements, differences between mean shifts were 0.32 V off, where 0.25 was allowed and predicting no change gives 0.44. That supports a large change's direction, and not its size. The other quantities are unchecked. No measured shift was compared for Ag. Measured with Sr alone, in other stacks: the most negative of five caps of unknown dose (Kirsch et al., Applied Physics Letters, 2008), whose shifts were 0.25 to 0.6 V in size (Sivasubramani et al., VLSI Symposium 2007).", "limits": "There is no silicon channel, gate metal or fixed charge, and the layer was put at the interface by hand. The potentials have no explicit long-range electrostatics. PET-MAD's energies favour large dipoles more than r²SCAN's do, so it probably exaggerates differences between layers. The slab's free faces can set its gap. The melt's height is fixed by an assumed volume for each oxide, which the added thickness mostly repeats.", "note": "This is one small glass. Its step scatters from glass to glass by 0.6 to 1.2 V, depending on the layer, so only the mean of many is a prediction. A state's shares are as the DFT code divides it among the atoms, and another division would give other shares.", "zero_of_the_shifts": "The blank only adds HfO₂ to HfO₂, which should shift nothing, yet its vacuum step lies 0.26 ± 0.05 V from that of the stack with no layer, for an unknown cause. So the zero of these shifts is unsure by about that much, and those from the blank were mostly more negative than the measured ones.", "threshold_shift_of_all_cells_V": {"mean": -1.051, "standard_error": 0.075, "cells": 123, "mean_from_the_stack_with_no_layer": -0.787}, "r2SCAN": {"vacuum_step_hafnia_less_silica_eV": -0.701, "slab_gap_eV": 2.484, "highest_filled_state_shares": {"O": 0.41, "Si": 0.01, "Hf": 0.01, "Ag": 0.55, "Sr": 0.01}, "lowest_empty_state_shares": {"O": 0.44, "Si": 0.04, "Hf": 0.03, "Ag": 0.46, "Sr": 0.04}, "threshold_shift_V": -0.664, "largest_force_left_eV_per_angstrom": 0.098, "dopants": {"Ag": {"effective_coordination_number": 2.32, "oxygen_bond_angstrom": 2.217, "share_of_its_oxygens_on_Si": 0.58, "share_of_its_oxygens_on_Hf": 0.58}, "Sr": {"effective_coordination_number": 4.87, "oxygen_bond_angstrom": 2.486, "share_of_its_oxygens_on_Si": 0.5, "share_of_its_oxygens_on_Hf": 0.7}}, "Si_O_Si_bridges": 43, "oxygens_on_one_Si": 10, "O_O_bonds": 0}, "structure_from_the_learned_potentials": {"cell_angstrom": [10.5, 10.5, 29.0], "elements": "O O O O O Si Si O Si Si Si Si O O O O O O Si O O O Si O Si Si O Si Si O O O O O O Si O O O O Si O O O O Si Si Si O O O Si Si Si O O O O O O O Si O O O Si O O Si Si O O Hf O O O Hf Hf O O O O Hf O O Hf O O Hf O Hf O O O Hf O O O O O Hf Hf O O O O O O O Hf O O O O O O O Hf Hf Hf Hf O O O O O Hf O O Hf Hf O O Hf Hf O O Hf Hf O Hf Hf O O Ag O Sr Ag Sr Ag Ag Ag O O O Ag O", "tags": "0001110111010010110000111011001110100011000101001010110000100111100011111221121121211121112222111222211222222112111211222111222222121121121112211111111111111", "positions_angstrom": [[0.65, 7.372, 8.886], [7.923, 1.244, 9.114], [8.606, 9.774, 6.101], [9.393, 0.419, 13.532], [9.079, 4.392, 14.922], [7.973, 6.643, 10.229], [7.054, 9.508, 6.544], [6.679, 6.486, 11.244], [8.113, 2.832, 9.488], [5.362, 5.918, 12.122], [3.577, 5.791, 7.476], [1.448, 0.965, 16.177], [9.646, 9.429, 8.409], [1.666, 3.479, 5.549], [8.862, 8.015, 10.423], [0.365, 2.667, 7.648], [1.148, 5.109, 14.728], [0.407, 2.675, 13.829], [6.63, 6.561, 7.279], [2.725, 1.775, 7.171], [2.504, 6.864, 6.877], [7.392, 6.573, 8.724], [1.612, 0.117, 10.665], [1.46, 7.215, 18.452], [5.326, 3.179, 11.203], [6.426, 0.661, 8.852], [5.594, 0.285, 10.159], [10.219, 4.473, 10.966], [10.016, 9.482, 6.841], [9.395, 3.806, 5.777], [9.173, 5.549, 10.332], [5.225, 6.539, 13.574], [5.348, 9.855, 12.676], [0.58, 0.2, 6.658], [5.676, 4.299, 12.334], [1.262, 1.297, 7.661], [8.175, 3.65, 8.09], [7.003, 2.709, 5.85], [6.676, 3.14, 10.275], [3.94, 3.56, 10.418], [0.353, 3.848, 6.501], [1.536, 0.612, 9.089], [5.041, 6.431, 7.568], [3.176, 10.416, 11.106], [3.737, 4.37, 6.731], [10.416, 4.224, 14.065], [5.783, 1.675, 6.16], [3.136, 2.977, 6.166], [1.367, 4.567, 10.705], [4.432, 2.27, 5.433], [4.946, 1.837, 12.031], [7.929, 3.869, 6.503], [2.973, 4.894, 10.401], [1.387, 5.945, 16.129], [6.676, 9.743, 8.117], [6.801, 7.912, 6.374], [5.627, 1.62, 7.794], [6.175, 0.134, 5.718], [9.462, 3.096, 10.399], [0.434, 5.36, 7.118], [0.163, 8.031, 6.424], [10.208, 8.501, 9.614], [0.702, 9.26, 10.654], [3.888, 5.933, 11.319], [2.747, 1.963, 16.195], [0.928, 6.899, 7.33], [2.892, 5.455, 8.908], [7.207, 5.324, 6.393], [4.717, 0.282, 11.522], [0.331, 1.121, 13.388], [10.101, 4.72, 12.544], [1.32, 0.346, 14.563], [6.698, 2.526, 18.11], [1.466, 0.127, 21.555], [10.211, 8.232, 23.565], [6.689, 6.502, 19.869], [6.713, 7.828, 17.943], [3.214, 1.544, 22.038], [6.699, 9.214, 19.525], [10.088, 1.292, 19.895], [6.715, 0.174, 23.509], [3.108, 9.304, 19.438], [10.212, 6.792, 22.041], [4.978, 1.246, 17.981], [10.472, 1.625, 16.384], [8.392, 5.124, 19.445], [4.962, 7.907, 21.751], [8.503, 9.08, 17.739], [1.491, 0.101, 19.375], [4.924, 9.016, 17.662], [4.963, 9.38, 23.14], [8.474, 5.378, 21.555], [3.213, 0.175, 23.511], [8.46, 7.904, 21.753], [10.005, 2.536, 18.211], [3.326, 1.285, 19.897], [8.385, 6.499, 17.951], [6.709, 8.233, 23.567], [4.963, 2.658, 21.748], [6.714, 5.423, 23.51], [4.963, 4.13, 23.138], [1.439, 5.344, 19.399], [5.049, 6.471, 17.853], [10.216, 5.424, 23.515], [3.213, 5.425, 23.512], [3.214, 8.234, 23.565], [8.474, 0.127, 21.555], [1.465, 5.377, 21.556], [10.215, 0.172, 23.512], [10.017, 7.723, 18.178], [6.656, 3.95, 19.669], [8.463, 2.656, 21.753], [3.385, 6.558, 19.863], [10.355, 9.335, 19.427], [1.466, 1.966, 18.433], [1.462, 7.905, 21.754], [10.308, 4.09, 19.528], [5.013, 5.146, 19.417], [3.212, 6.795, 22.04], [6.711, 6.794, 22.041], [1.463, 9.38, 23.14], [5.008, 3.808, 17.693], [3.123, 4.098, 19.441], [1.644, 10.182, 17.197], [4.968, 0.131, 21.554], [10.215, 2.983, 23.562], [8.464, 9.379, 23.14], [6.711, 2.984, 23.564], [1.466, 2.655, 21.751], [1.466, 4.129, 23.14], [8.447, 10.348, 19.463], [3.215, 2.983, 23.564], [8.39, 1.222, 18.001], [3.394, 2.529, 18.172], [6.712, 1.546, 22.039], [10.066, 6.551, 19.894], [6.814, 7.92, 15.92], [8.466, 4.129, 23.139], [4.962, 10.343, 19.408], [6.711, 1.248, 19.881], [3.388, 7.706, 18.133], [10.214, 1.542, 22.038], [4.964, 5.38, 21.554], [2.799, 6.843, 16.171], [4.77, 1.972, 15.324], [8.385, 3.752, 17.875], [8.377, 0.246, 15.811], [5.061, 5.313, 15.671], [4.849, 8.503, 14.758], [7.477, 10.36, 12.747], [0.71, 8.792, 15.139], [7.97, 6.188, 15.35], [6.774, 2.049, 16.024], [1.33, 4.859, 17.358], [0.99, 1.006, 11.889], [6.995, 3.603, 14.452], [0.125, 7.052, 16.225]]}, "structure_after_r2SCAN": {"cell_angstrom": [10.5, 10.5, 29.0], "elements": "O O O O O Si Si O Si Si Si Si O O O O O O Si O O O Si O Si Si O Si Si O O O O O O Si O O O O Si O O O O Si Si Si O O O Si Si Si O O O O O O O Si O O O Si O O Si Si O O Hf O O O Hf Hf O O O O Hf O O Hf O O Hf O Hf O O O Hf O O O O O Hf Hf O O O O O O O Hf O O O O O O O Hf Hf Hf Hf O O O O O Hf O O Hf Hf O O Hf Hf O O Hf Hf O Hf Hf O O Ag O Sr Ag Sr Ag Ag Ag O O O Ag O", "tags": "0001110111010010110000111011001110100011000101001010110000100111100011111221121121211121112222111222211222222112111211222111222222121121121112211111111111111", "positions_angstrom": [[0.65, 7.372, 8.886], [7.923, 1.244, 9.114], [8.606, 9.774, 6.101], [9.256, 0.607, 13.249], [9.287, 4.704, 14.812], [8.004, 6.612, 10.202], [7.054, 9.508, 6.544], [6.735, 6.411, 11.226], [8.095, 2.83, 9.484], [5.387, 5.857, 12.068], [3.577, 5.791, 7.476], [1.313, 1.013, 15.842], [9.646, 9.429, 8.409], [1.666, 3.479, 5.549], [8.877, 7.989, 10.438], [0.365, 2.667, 7.648], [1.294, 5.266, 14.336], [0.378, 2.823, 13.579], [6.63, 6.561, 7.279], [2.725, 1.775, 7.171], [2.504, 6.864, 6.877], [7.392, 6.573, 8.724], [1.577, 0.126, 10.636], [1.332, 7.264, 18.088], [5.299, 3.143, 11.177], [6.426, 0.661, 8.852], [5.531, 0.303, 10.114], [10.225, 4.488, 10.838], [10.016, 9.482, 6.841], [9.395, 3.806, 5.777], [9.217, 5.536, 10.114], [5.258, 6.498, 13.508], [5.322, 9.78, 12.556], [0.58, 0.2, 6.658], [5.636, 4.254, 12.287], [1.262, 1.297, 7.661], [8.175, 3.65, 8.09], [7.003, 2.709, 5.85], [6.647, 3.101, 10.247], [3.926, 3.512, 10.366], [0.353, 3.848, 6.501], [1.536, 0.612, 9.089], [5.041, 6.431, 7.568], [3.118, 10.4, 11.122], [3.737, 4.37, 6.731], [10.503, 4.392, 13.829], [5.783, 1.675, 6.16], [3.136, 2.977, 6.166], [1.376, 4.518, 10.652], [4.432, 2.27, 5.433], [4.898, 1.805, 12.021], [7.929, 3.869, 6.503], [2.983, 4.857, 10.38], [1.411, 6.096, 15.754], [6.676, 9.743, 8.117], [6.801, 7.912, 6.374], [5.627, 1.62, 7.794], [6.175, 0.134, 5.718], [9.443, 3.09, 10.382], [0.434, 5.36, 7.118], [0.163, 8.031, 6.424], [10.208, 8.496, 9.616], [0.686, 9.259, 10.664], [3.906, 5.903, 11.272], [2.6, 2.019, 15.807], [0.928, 6.899, 7.33], [2.892, 5.455, 8.908], [7.207, 5.324, 6.393], [4.664, 0.262, 11.482], [0.215, 1.264, 13.158], [10.028, 4.901, 12.368], [1.203, 0.411, 14.237], [6.516, 2.521, 17.73], [1.314, 0.15, 21.134], [10.058, 8.256, 23.144], [6.56, 6.538, 19.449], [6.58, 7.886, 17.568], [3.061, 1.567, 21.617], [6.55, 9.262, 19.125], [9.923, 1.332, 19.478], [6.562, 0.197, 23.089], [2.966, 9.352, 19.055], [10.059, 6.815, 21.62], [4.788, 1.297, 17.58], [10.304, 1.63, 15.992], [8.248, 5.156, 19.013], [4.81, 7.93, 21.33], [8.389, 9.096, 17.396], [1.354, 0.139, 18.974], [4.789, 9.081, 17.272], [4.81, 9.403, 22.719], [8.321, 5.402, 21.135], [3.06, 0.198, 23.09], [8.307, 7.928, 21.333], [9.827, 2.527, 17.791], [3.162, 1.331, 19.481], [8.244, 6.523, 17.516], [6.556, 8.256, 23.147], [4.81, 2.681, 21.327], [6.562, 5.446, 23.089], [4.81, 4.153, 22.718], [1.341, 5.384, 18.984], [4.922, 6.539, 17.438], [10.063, 5.447, 23.094], [3.06, 5.448, 23.092], [3.061, 8.258, 23.145], [8.321, 0.15, 21.135], [1.313, 5.4, 21.135], [10.062, 0.196, 23.092], [9.894, 7.748, 17.786], [6.497, 3.983, 19.253], [8.311, 2.679, 21.332], [3.256, 6.592, 19.455], [10.23, 9.375, 19.028], [1.305, 1.993, 18.005], [1.31, 7.928, 21.334], [10.198, 4.154, 18.99], [4.874, 5.193, 18.999], [3.059, 6.818, 21.619], [6.558, 6.817, 21.62], [1.311, 9.403, 22.72], [4.868, 3.861, 17.262], [3.004, 4.125, 19.071], [1.515, 10.204, 16.821], [4.815, 0.154, 21.134], [10.062, 3.006, 23.142], [8.311, 9.402, 22.719], [6.559, 3.007, 23.143], [1.313, 2.678, 21.33], [1.313, 4.152, 22.719], [8.312, 10.374, 19.061], [3.063, 3.006, 23.144], [8.206, 1.219, 17.574], [3.228, 2.598, 17.748], [6.56, 1.569, 21.619], [9.91, 6.578, 19.48], [6.765, 8.178, 15.556], [8.314, 4.152, 22.719], [4.802, 10.398, 19.004], [6.547, 1.281, 19.47], [3.258, 7.777, 17.753], [10.062, 1.565, 21.618], [4.812, 5.403, 21.133], [2.705, 7.13, 15.77], [4.553, 2.18, 14.681], [8.209, 3.752, 17.473], [8.096, 0.105, 15.431], [5.215, 5.078, 15.317], [4.642, 8.492, 14.567], [7.457, 10.311, 12.397], [0.586, 8.84, 14.722], [7.961, 6.457, 14.931], [6.497, 1.954, 15.644], [1.494, 4.967, 16.934], [0.905, 1.145, 11.684], [7.618, 3.478, 14.826], [0.066, 7.098, 15.857]]}, "run_times": ["melt and quench of 2 cells with the learned potential PET-MAD, 64 runs (157 atoms): 2,708 to 5,599 s each on 4 vCPUs (AMD EPYC, Intel Xeon).", "r²SCAN relaxation, 125 runs (157 atoms): 108 to 845 s each on 16 vCPUs (AMD EPYC, Intel Xeon).", "HSE06 single point, 4 runs (157 atoms): 424 to 968 s each on 16 vCPUs (AMD EPYC, Intel Xeon)."]}